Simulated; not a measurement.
{"formula": "CuAg3", "space_group": "C2/m", "property": "plasma frequency and Fermi velocity", "method": {"name": "r²SCAN", "program": "The DFT code and BoltzTraP2 26.3.1", "known_error": "In our tests on 28 metals, its plasma frequencies missed the measured ones by 13% in the median and were mostly too high, most of all in the magnets Fe and FeSn, at 1.7 and 2.6 times the measured."}, "notes": ["The sums over the Fermi surface are at 300 K, without spin–orbit coupling. The plasma frequency is Drude's, unscreened. All electrons are taken to have one mean free path λ, which isn't calculated. Correlations that make electrons heavier are left out."], "caution": "Some of these results are doubtful; see the notes after them.", "values": {"plasma_frequency_eV": 8.32, "rms_fermi_velocity_1e5_m_per_s": 12.5, "resistivity_times_mean_free_path_1e-16_ohm_m2": 9.18, "lowest_plasma_frequency_eV": 8.11, "highest_plasma_frequency_eV": 8.52, "resistivity_times_mean_free_path_along_best_axis_1e-16_ohm_m2": 8.8, "resistivity_times_mean_free_path_along_worst_axis_1e-16_ohm_m2": 9.51}, "structure": {"cell": {"a": 9.554, "b": 2.866, "c": 9.552, "beta": 104.38}, "sites": [["Cu", "4i", 0.1474, 0, 0.4395], ["Ag", "4i", 0.1193, 0, 0.9311], ["Ag", "4i", 0.3581, 0, 0.7987], ["Ag", "4i", 0.4034, 0, 0.3418]], "relaxed_in": "r²SCAN", "starting_structure": "a calculated one from the Open Quantum Materials Database"}, "ground_state": {"method": "r²SCAN", "program": "dft", "energy_above_hull_meV_per_atom": 57, "magnetic_order": "none"}, "notes_on_the_results": {"notes": ["The plasma frequency is 8.52 eV at 5° from the normal to the bc plane, 8.31 at 5° from c and 8.11 along b, with a root mean square of 8.32. On their own k-mesh, these sums have 0.27 states per eV and atom at the Fermi level.", "The resistivity times λ is 8.80 × 10⁻¹⁶ Ω m² at 5° from a, 9.27 along b and 9.51 at 5° from the normal to the ab plane, with a harmonic mean of 9.18.", "These figures aren't quite converged: between the two densest k-meshes that were used, the lowest, the middle and the highest plasma frequency differ by 0.51, 0.13 and 0.08 eV, and their root mean square by 3%.", "A check of the slopes at some points suggests that the interpolation makes the plasma frequency about 4% too low.", "The remaining notes are on the crystal's structure and ground state.", "Another structure of this formula, one from OQMD in space group P4/nmm, lies 14 meV per atom below the crystal."]}, "run_times": {"this_property": ["r²SCAN single point with band energies, 22 runs (8 atoms, 384 k-points): from 8 s (bands at 157 k-points) to 40 s (bands at 937 k-points) on 16 vCPUs, summing to 9.1 min.", "BoltzTraP2, band interpolation and Boltzmann transport, 3 runs (8 atoms): from 9 s (6 bands, 157 irreducible k-points) to 15 s (7 bands, 1,202 irreducible k-points) on 4 vCPUs (AMD EPYC), summing to 35 s.", "BoltzTraP2, band interpolation and Boltzmann transport, 2 runs (8 atoms, 7 bands): 34 s (3,515 irreducible k-points) and 3.6 min (9,362 irreducible k-points) on 32 vCPUs (AMD EPYC).", "Together these used 4.7 vCPU-hours."]}}